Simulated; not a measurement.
{"formula": "Ti2NbP2", "space_group": "P4/mbm", "property": "optical response and colour of a metal", "method": {"name": "r²SCAN", "program": "dft", "known_error": "In our tests on 21 metals, its reflectance near 633 nm missed the measured one by 4 percentage points in the median, but by 19 to 28 in copper, TiN and AuAl₂, and in an earlier test by 38 in VN."}, "notes": ["The spectrum is that of independent particles, without local fields or spin–orbit coupling. The free electrons' damping isn't calculated, but taken as 0.1 eV. The transitions between bands are smeared by 0.1 eV, and their lifetimes, which would smooth peaks and dips, are left out.", "A reflectance is a flat surface's at normal incidence, and the colour is that of its mirror reflection in daylight. They and ε are means over polarisations. The film is free-standing and has that mean ε, and the sunlight is AM1.5G. The sphere is far smaller than the wavelength, and a value for a range is a mean over photon energy.", "The lowest plasmon is taken as the first energy at which ε₁ rises through zero with an ε₂ under 2, or under 5 if that zero is sharp. The strongest peak of energy loss can lie far higher. Over 8 eV ε₁ often grazes zero, so the plasmon can be many eV wide, and another zero could have counted. Its energy hasn't been tested against measurement."], "structure": {"cell": {"a": 6.582, "c": 3.399}, "sites": [["Ti", "4g", 0.1579, 0.6579, 0], ["Nb", "2b", 0, 0, 0.5], ["P", "4h", 0.3606, 0.8606, 0.5]], "relaxed_in": "r²SCAN", "starting_structure": "a calculated one from the Alexandria database"}, "values": {"unscreened_plasma_energy_of_free_electrons_eV": 3.88, "least_unscreened_plasma_energy_over_polarisations_eV": 3.22, "polarisation_of_plasmon_and_onset": "across c", "lowest_plasmon_eV": 20.28, "interband_onset_eV": null, "reflectance_percent": {"450 nm": 46, "550 nm": 49, "633 nm": 52, "650 nm": 53}, "permittivity_at_633_nm": {"ε1": -1.2, "ε2": 17}, "interband_ε2": {"0.5 eV": 88, "0.75 eV": 48, "1 eV": 41, "1.25 eV": 37, "1.5 eV": 25, "2 eV": 17, "3 eV": 15, "5 eV": 11}, "plasmonic_quality_−ε1/ε2_at_633_nm": 0.07, "colour_CIELAB": {"L*": 76, "a*": 2, "b*": 4, "C*": 4}, "sunlight_absorbed_by_an_opaque_piece_percent": 41, "daylight_through_a_10_nm_film_percent": 28, "width_of_hyperbolic_range_eV": 0.0, "absorption_of_a_small_sphere_in_water_um2_per_um3": {"400 to 700 nm": 16, "700 to 1350 nm": 4.9}, "mean_interband_ε2_from_800_to_2500_nm": 44}, "ground_state": {"method": "r²SCAN", "program": "dft", "energy_above_hull_meV_per_atom": 74, "magnetic_order": "none"}, "notes_on_the_results": {"notes": ["The free electrons' plasma energy is 3.88 eV (4.2 across c and 3.2 along c). The plasmon is given for light polarised across c, where the crystal conducts best. That polarisation's ε₁ first rises through zero at 2.23 eV, but with an ε₂ of 16 that is too damped to count as a plasmon. The lowest zero that is sharp, or has little loss, is the plasmon at 20.28 eV.", "Up to 8 eV, the mean ε₂ of the transitions between bands has a local peak of 12 at 5.7 eV. For light polarised across c, the ε₂ of the transitions between bands is already over 1 at 0.3 eV, the lowest energy that is looked at, so no onset is given. A clear window, in which it stays under 1 just above the plasmon, is looked for only where the plasmon lies under 5 eV.", "At 633 nm, depending on the polarisation, it reflects 51% across c and 56% along c, a contrast of 5 points.", "The absorption of a small sphere of it in water has no strong, clear peak between 0.5 and 5 eV, but rises to 37 μm² per μm³ by 5 eV. The sphere's plasmon needs ε₁ near −3.5 and a small ε₂.", "From 0.96 eV to 1.26 eV, ε₁ is negative for one polarisation and positive for another, and that is the widest of several such stretches. But to count as hyperbolic it has to be larger in size than ε₂ in both, and no such range is 0.05 eV wide. Within that stretch it comes nearest at 1.08 eV, where ε is −11 + 47i across c and 2.4 + 33i along c."]}, "run_times": {"this_property": ["r²SCAN single point with independent-particle optics (10 atoms, 400 k-points, 200-point k-mesh for the optics, 125 bands, k·p interpolation between the k-points): 52 s on 4 vCPUs (AMD EPYC)."]}}